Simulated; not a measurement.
{"formula": "BiGaTe", "space_group": "Cm", "property": "dielectric response", "method": {"name": "r²SCAN perturbation theory for the field, and r²SCAN+rVV10 finite displacements for the vibrations, at 0 K", "program": "dft", "known_error": "In our tests of r²SCAN on salts of Pb or Bi, without spin–orbit coupling, the static permittivity was typically 17% from the measured one and up to 68% (12 crystals), and no electronic permittivity under 10 was compared with a measurement."}, "notes": ["r²SCAN can greatly overstate the polar distortion of a salt of Pb or Bi, and the frequencies and the static permittivity may then be well off.", "The indices and the reflectance, at normal incidence, hold well below the gap and above the vibrations, and the polarisability is by Clausius and Mossotti's relation. A single permittivity is a mean over directions, and the single index and the reflectance follow from the mean electronic permittivity. The principal indices are listed lowest first, and the birefringence is their spread.", "Tensors have x along a and y in the plane of a and b, and a Born tensor is that of the atom at its site's listed position, with a row for each direction of the field. An element's sites are numbered in the structure's order.", "The listed frequencies are harmonic, at Γ and transverse, with each degenerate set given once. Stability away from Γ wasn't calculated.", "The static permittivity is for a cell that keeps its shape, so it leaves out any part from a piezoelectric strain.", "The remaining notes are on the crystal's structure and ground state.", "The ground state's two gaps alone don't show whether spin–orbit coupling has inverted the bands.", "Without spin–orbit coupling, the gap in r²SCAN+rVV10 of a compound of Pb, Bi or Po can be far wider than the real one, as it is in PbTe and Bi₂Te₃.", "With spin–orbit coupling a gap in r²SCAN+rVV10 is usually too narrow, unless the bands are inverted, so it needn't be nearer the real one than the gap without."], "caution": "Some of these results are doubtful; see the notes after them.", "values": {"static_permittivity": 11.4, "electronic_permittivity": 9.79, "ionic_permittivity": 1.62, "refractive_index": 3.13, "principal_refractive_indices": [2.962, 2.972, 3.43], "birefringence": 0.468, "reflectance_below_the_gap": 0.266, "electronic_polarisability_Å3_per_formula_unit": 18.6, "static_permittivity_tensor": [[9.77, 0, -0.55], [0, 13.8, 0], [-0.55, 0, 10.6]], "electronic_permittivity_tensor": [[8.8, 0, 0.03], [0, 11.8, 0], [0.03, 0, 8.81]], "born_charges_e": [{"site": "Bi1", "mean": -0.11, "tensor": [[0.21, 0, -0.02], [0, -0.16, 0], [0.21, 0, -0.37]]}, {"site": "Bi2", "mean": 0.18, "tensor": [[0.58, 0, 0.6], [0, -0.09, 0], [0.23, 0, 0.06]]}, {"site": "Ga1", "mean": 1.93, "tensor": [[0.83, 0, -0.54], [0, 2.29, 0], [0.03, 0, 2.67]]}, {"site": "Ga2", "mean": 1.87, "tensor": [[1.46, 0, -0.58], [0, 2.5, 0], [-1.03, 0, 1.67]]}, {"site": "Te1", "mean": -2.02, "tensor": [[-1.76, 0, 0.57], [0, -2.24, 0], [0.64, 0, -2.08]]}, {"site": "Te2", "mean": -1.85, "tensor": [[-1.32, 0, -0.03], [0, -2.29, 0], [-0.08, 0, -1.95]]}], "infrared_active_frequencies_cm-1": [32, 42, 59, 63, 77, 103, 115, 123, 134, 166, 173, 175, 193, 215, 233], "permittivity_that_each_adds": [0.01, 0.01, 0.01, 0.07, 0.03, 0.14, 0.0, 0.04, 0.0, 0.28, 0.38, 0.49, 0.01, 0.09, 0.05], "other_optical_frequencies_cm-1": [], "highest_polar_longitudinal_frequency_cm-1": 235}, "structure": {"cell": {"a": 16.307, "b": 4.151, "c": 6.856, "beta": 115.49}, "sites": [["Bi", "2a", 0, 0, 0], ["Bi", "2a", 0.4931, 0, 0.678], ["Ga", "2a", 0.1836, 0, 0.2512], ["Ga", "2a", 0.674, 0, 0.7872], ["Te", "2a", 0.2502, 0, 0.6809], ["Te", "2a", 0.7798, 0, 0.2101]], "relaxed_in": "r²SCAN+rVV10", "starting_structure": "a calculated one from the Alexandria database"}, "ground_state": {"method": "r²SCAN+rVV10", "program": "dft", "energy_above_hull_meV_per_atom": 52, "magnetic_order": "none"}, "notes_on_the_results": {"notes": ["Light that passes straight through the layers has indices of 2.964 and 3.430, which differ by 0.466. The least direct gap is only 1.25 eV in r²SCAN+rVV10, whose gaps are usually too narrow, and spin–orbit coupling is left out, so the electronic permittivity and the figures that follow from it may be far off.", "For a field straight across the layers the static permittivity is 9.50. Of the 1.62 that the ions add to the mean permittivity, 0.49 comes from the vibration at 175 cm⁻¹ (kinetic energy 66% Ga and 33% Te), 0.38 from that at 173 cm⁻¹ (62% Ga and 38% Te) and 0.28 from that at 166 cm⁻¹ (64% Ga and 36% Te). The lowest vibration that adds 0.1 or more is at 103 cm⁻¹ (54% Te and 42% Bi), and adds 0.14. The polar vibrations' mean frequency, weighted by what each adds and taken over inverse squares, is 139 cm⁻¹. That leaves out those under 63 cm⁻¹, which together add only 0.04.", "The lowest optical vibration's kinetic energy is 50% Bi, 31% Te and 19% Ga, and the highest one's 81% Ga and 13% Te.", "Spin–orbit coupling may invert the bands, and these values, which leave it out, could then be far off."]}, "run_times": {"this_property": ["r²SCAN+rVV10 finite-difference Γ-point phonons with their ground state (6 atoms, 135 k-points): 51 s on 16 vCPUs (AMD EPYC).", "r²SCAN DFPT permittivity and Born charges with their ground state (6 atoms, 135 k-points, 525-point k-mesh for the density and further k-points of its own for the field's response): 2.4 min on 16 vCPUs (Intel Xeon).", "Together these used 51 vCPU-minutes."]}}